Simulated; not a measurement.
{"formula": "HgF2", "space_group": "Fm-3m", "property": "formation and cohesive energy", "units": {"formation energy": "eV per atom", "cohesive energy": "eV per atom"}, "notes": ["The measured volume is a single paper's, mostly at room temperature, and other papers' can differ from it by 1 or 2%.", "These energies are for 0 K, without zero-point motion, and without spin–orbit coupling unless their method names it.", "The starting structure is a measured one from the Crystallography Open Database, with 3 atoms in the primitive cell.", "A method without structure_from relaxed the crystal itself. Its time sums all of its runs on this crystal, with any search of magnetic orders. A method with structure_from starts from that ground state, whose runs its time leaves out, and so does one with relaxed_again_from, which then relaxes the crystal by its own method. Runs on elements and free atoms, which many crystals share, are mostly left out too. Machines differ, so like runs' times can differ severalfold. K-points are counted before symmetry."], "notes_on_several_methods": [{"methods": ["RPBE", "vdW-DF2", "LAK", "r²SCAN-L"], "note": "Its formation energy is from fcc Hg (space group Fm-3m, not its usual form) and F₂ molecules."}], "calculated": {"learned potentials": [{"method": "MACE-MPA-0 (a learned potential that was trained on PBE), at its own relaxed structure and not DFT's", "program": "UPET 0.3.1; MACE 0.3.16; ASE 3.30", "values": {"formation energy": -1.404}, "vCPU_hours": 0.37, "longest_run": "The learned potentials MACE-MPA-0, PET-MAD, PET-OMat and PET-OMATPES, relaxation in each (14 atoms): 47 s on 4 vCPUs (Intel Xeon)", "time_is_shared_with": ["PET-MAD", "PET-OMATPES", "PET-OMat"]}, {"method": "PET-MAD (a learned potential that was trained on r²SCAN), at its own relaxed structure and not DFT's", "program": "UPET 0.3.1; MACE 0.3.16; ASE 3.30", "values": {"formation energy": -1.624}, "vCPU_hours": 0.37, "longest_run": "The learned potentials MACE-MPA-0, PET-MAD, PET-OMat and PET-OMATPES, relaxation in each (14 atoms): 47 s on 4 vCPUs (Intel Xeon)", "time_is_shared_with": ["PET-OMATPES", "PET-OMat", "MACE-MPA-0"]}, {"method": "PET-OMat (a learned potential that was trained on PBE), at its own relaxed structure and not DFT's", "program": "UPET 0.3.1; MACE 0.3.16; ASE 3.30", "values": {"formation energy": -1.389}, "vCPU_hours": 0.37, "longest_run": "The learned potentials MACE-MPA-0, PET-MAD, PET-OMat and PET-OMATPES, relaxation in each (14 atoms): 47 s on 4 vCPUs (Intel Xeon)", "time_is_shared_with": ["PET-MAD", "PET-OMATPES", "MACE-MPA-0"]}, {"method": "PET-OMATPES (a learned potential that was trained on r²SCAN), at its own relaxed structure and not DFT's", "program": "UPET 0.3.1; MACE 0.3.16; ASE 3.30", "values": {"formation energy": -1.596}, "vCPU_hours": 0.37, "longest_run": "The learned potentials MACE-MPA-0, PET-MAD, PET-OMat and PET-OMATPES, relaxation in each (14 atoms): 47 s on 4 vCPUs (Intel Xeon)", "time_is_shared_with": ["PET-MAD", "PET-OMat", "MACE-MPA-0"]}], "the local density approximation": [{"method": "LDA", "program": "our DFT code", "notes": ["Its PAW files were made for PBE, and in tests two programs' LDA formation energies typically differed by 0.01 eV per atom, and by 0.02 in oxides."], "values": {"formation energy": -1.582}, "volume_above_measured_percent": -4.6, "vCPU_hours": 0.012, "longest_run": "Our DFT code, LDA relaxation (3 atoms, 432 k-points, 4 steps): 3 s on 4 vCPUs (Intel Xeon)"}], "GGAs": [{"method": "BLYP", "program": "our DFT code", "values": {"formation energy": -1.313}, "volume_above_measured_percent": 9.4, "vCPU_hours": 0.013, "longest_run": "Our DFT code, BLYP relaxation (3 atoms, 432 k-points, 7 steps): 5 s on 4 vCPUs (Intel Xeon)"}, {"method": "PBE", "program": "VASP 6.6.1", "values": {"formation energy": -1.391}, "volume_above_measured_percent": 5.9, "notes_on_the_results": {"notes": ["Its formation energy is from simple cubic Hg (space group Pm-3m, not its usual form) and F₂ molecules."]}}, {"method": "PBE", "program": "our DFT code", "values": {"formation energy": -1.388}, "volume_above_measured_percent": 5.8, "vCPU_hours": 0.012, "longest_run": "Our DFT code, PBE single point with band energies (3 atoms, 8×8×8 k-mesh, bands at 108 k-points): 3 s on 4 vCPUs (Intel Xeon)"}, {"method": "PBEsol", "program": "our DFT code", "values": {"formation energy": -1.406}, "volume_above_measured_percent": -0.1, "vCPU_hours": 0.012, "longest_run": "Our DFT code, PBEsol relaxation (3 atoms, 432 k-points, 4 steps): 3 s on 4 vCPUs (AMD EPYC)"}, {"method": "PBEsol", "program": "VASP 6.6.1", "values": {"formation energy": -1.406}, "volume_above_measured_percent": 0.0}, {"method": "revPBE", "program": "our DFT code", "values": {"formation energy": -1.22}, "volume_above_measured_percent": 9.8, "vCPU_hours": 0.013, "longest_run": "Our DFT code, revPBE relaxation (3 atoms, 6×6×6 k-mesh, 7 steps): 4 s on 4 vCPUs (Intel Xeon)"}, {"method": "RPBE", "program": "our DFT code", "values": {"formation energy": -1.211}, "volume_above_measured_percent": 11.3, "vCPU_hours": 0.01, "longest_run": "Our DFT code, RPBE relaxation (3 atoms, 6×6×6 k-mesh, 7 steps): 4 s on 4 vCPUs (AMD EPYC)"}], "GGAs with dispersion forces": [{"method": "BEEF-vdW", "program": "VASP 6.6.1", "values": {"formation energy": -1.436}, "volume_above_measured_percent": 8.9, "notes_on_the_results": {"notes": ["Its formation energy is from fcc Hg (space group Fm-3m, not its usual form; BEEF-vdW hardly binds mercury, so this is a much expanded insulator, and not the metal) and F₂ molecules."]}}, {"method": "optB86b-vdW", "program": "VASP 6.6.1", "values": {"formation energy": -1.478}, "volume_above_measured_percent": 2.3}, {"method": "optB88-vdW", "program": "VASP 6.6.1", "values": {"formation energy": -1.51}, "volume_above_measured_percent": 3.4}, {"method": "PBE+D3", "program": "our DFT code", "values": {"formation energy": -1.417}, "volume_above_measured_percent": 3.7, "vCPU_hours": 0.014, "longest_run": "Our DFT code, PBE+D3 relaxation (3 atoms, 432 k-points, 5 steps): 3 s on 4 vCPUs (AMD EPYC)"}, {"method": "rev-vdW-DF2", "program": "VASP 6.6.1", "values": {"formation energy": -1.462}, "volume_above_measured_percent": 2.8}, {"method": "revPBE+D3", "program": "our DFT code", "values": {"formation energy": -1.333}, "volume_above_measured_percent": 5.6, "vCPU_hours": 0.012, "longest_run": "Our DFT code, revPBE+D3 relaxation (3 atoms, 6×6×6 k-mesh, 7 steps): 4 s on 4 vCPUs (Intel Xeon)"}, {"method": "rVV10", "program": "VASP 6.6.1", "values": {"formation energy": -1.524}, "volume_above_measured_percent": 4.9}, {"method": "vdW-DF-cx", "program": "VASP 6.6.1", "values": {"formation energy": -1.416}, "volume_above_measured_percent": 1.2}, {"method": "vdW-DF2", "program": "VASP 6.6.1", "values": {"formation energy": -1.488}, "volume_above_measured_percent": 11.0}, {"method": "vdW-DF3-opt2", "program": "VASP 6.6.1", "values": {"formation energy": -1.491}, "volume_above_measured_percent": 2.1}, {"method": "BEEF-vdW, with its ensemble's spread", "program": "VASP 6.6.1", "relaxed_again_from": "r²SCAN", "uncertainty_of_the_calculation": {"formation energy": 0.24}, "values": {"formation energy": -1.436}}], "meta-GGAs": [{"method": "LAK", "program": "VASP 6.6.1", "values": {"formation energy": -1.696}, "volume_above_measured_percent": 3.6}, {"method": "MS2", "program": "VASP 6.6.1", "values": {"formation energy": -1.349}, "volume_above_measured_percent": 0.5}, {"method": "OFR2", "program": "VASP 6.6.1", "notes": ["In our tests this functional took one or more elements, which it isn't run on, to energies that seem too low by over 0.1 eV per atom. A compound could do the same."], "values": {"formation energy": -1.411}, "volume_above_measured_percent": -0.6}, {"method": "revTPSS", "program": "VASP 6.6.1", "notes": ["In our tests this functional took one or more elements, which it isn't run on, to energies that seem too low by over 0.1 eV per atom. A compound could do the same."], "values": {"formation energy": -1.371}, "volume_above_measured_percent": 1.6}, {"method": "r²SCAN", "program": "our DFT code", "values": {"formation energy": -1.614, "cohesive energy": 2.35}, "volume_above_measured_percent": 0.4, "vCPU_hours": 0.017, "longest_run": "Our DFT code, r²SCAN relaxation (3 atoms, 6×6×6 k-mesh, 4 steps): 4 s on 4 vCPUs (AMD EPYC)"}, {"method": "r²SCAN", "program": "VASP 6.6.1", "values": {"formation energy": -1.617, "cohesive energy": 2.33}, "volume_above_measured_percent": 0.5}, {"method": "r²SCAN", "program": "ABINIT 10.8.3", "notes": ["With this program's PAW files, the formation energies of some oxides, nitrides and fluorides lay 0.04 to 0.07 eV per atom from another program's in tests."], "values": {"formation energy": -1.601}, "volume_above_measured_percent": 0.7}, {"method": "r²SCAN+D3", "program": "our DFT code", "values": {"formation energy": -1.629}, "volume_above_measured_percent": -0.5, "vCPU_hours": 0.022, "longest_run": "Our DFT code, r²SCAN+D3 relaxation (3 atoms, 6×6×6 k-mesh, 7 steps): 9 s on 4 vCPUs (AMD EPYC)"}, {"method": "r²SCAN+D4", "program": "our DFT code", "values": {"formation energy": -1.635}, "volume_above_measured_percent": -0.3, "vCPU_hours": 0.017, "longest_run": "Our DFT code, r²SCAN+D4 relaxation (3 atoms, 1,024 k-points, 2 steps): 6 s on 4 vCPUs (Intel Xeon)"}, {"method": "r²SCAN+rVV10", "program": "our DFT code", "values": {"formation energy": -1.654, "cohesive energy": 2.49}, "volume_above_measured_percent": -1.0, "vCPU_hours": 0.026, "longest_run": "Our DFT code, r²SCAN+rVV10 relaxation (3 atoms, 6×6×6 k-mesh, 7 steps): 8 s on 4 vCPUs (AMD EPYC)"}, {"method": "r²SCAN-L", "program": "VASP 6.6.1", "notes": ["In our tests this functional took one or more elements, which it isn't run on, to energies that seem too low by over 0.1 eV per atom. A compound could do the same."], "values": {"formation energy": -1.536}, "volume_above_measured_percent": 2.2}, {"method": "SCAN", "program": "VASP 6.6.1", "values": {"formation energy": -1.546}, "volume_above_measured_percent": -0.2}, {"method": "r²SCAN+rVV10, corrected for spin–orbit coupling", "program": "our DFT code", "structure_from": "r²SCAN+rVV10", "spin_orbit_shift_from": {"formation energy": "r²SCAN+rVV10+SOC in our DFT code", "cohesive energy": "r²SCAN+rVV10+SOC in our DFT code"}, "values": {"formation energy": -1.629}, "vCPU_hours": 0.016, "longest_run": "Our DFT code, r²SCAN+rVV10+SOC single point with band energies (3 atoms, 5×5×5 k-mesh, with a search for the band edges over many further k-points): 8 s on 4 vCPUs (Intel Xeon)"}, {"method": "r²SCAN, corrected for spin–orbit coupling", "program": "our DFT code", "structure_from": "r²SCAN", "spin_orbit_shift_from": {"formation energy": "r²SCAN+SOC in our DFT code", "cohesive energy": "r²SCAN+SOC in our DFT code"}, "values": {"formation energy": -1.591}, "vCPU_hours": 0.014, "longest_run": "Our DFT code, r²SCAN+SOC single point with band energies (3 atoms, 5×5×5 k-mesh, with a search for the band edges over many further k-points): 11 s on 4 vCPUs (Intel Xeon)"}], "hybrid functionals": [{"method": "B3LYP", "program": "our DFT code", "values": {"formation energy": -1.468}, "volume_above_measured_percent": 4.4, "vCPU_hours": 0.13, "longest_run": "Our DFT code, B3LYP single point with band energies (3 atoms, 7×7×7 k-mesh, bands at 3 k-points): 14 s on 16 vCPUs (AMD EPYC)"}, {"method": "HSE06", "program": "our DFT code", "values": {"formation energy": -1.491}, "volume_above_measured_percent": 1.4, "vCPU_hours": 0.11, "longest_run": "Our DFT code, HSE06 single point with band energies (3 atoms, 7×7×7 k-mesh, bands at 3 k-points): 10 s on 16 vCPUs (Intel Xeon)"}, {"method": "HSE06", "program": "VASP 6.6.1", "values": {"formation energy": -1.492}, "volume_above_measured_percent": 1.4}, {"method": "HSE06+D3", "program": "our DFT code", "values": {"formation energy": -1.492}, "volume_above_measured_percent": -0.7, "vCPU_hours": 0.094, "longest_run": "Our DFT code, HSE06+D3 relaxation (3 atoms, 5×5×5 k-mesh, 4 steps): 9 s on 16 vCPUs (AMD EPYC)"}, {"method": "HSEsol", "program": "our DFT code", "values": {"formation energy": -1.505}, "volume_above_measured_percent": -2.6, "vCPU_hours": 0.16, "longest_run": "Our DFT code, HSEsol relaxation (3 atoms, 5×5×5 k-mesh, 5 steps): 24 s on 16 vCPUs (AMD EPYC)"}, {"method": "PBE0", "program": "our DFT code", "values": {"formation energy": -1.506}, "volume_above_measured_percent": 1.2, "vCPU_hours": 0.097, "longest_run": "Our DFT code, PBE0 relaxation (3 atoms, 5×5×5 k-mesh, 4 steps): 10 s on 16 vCPUs (AMD EPYC)"}, {"method": "r²SCAN0", "program": "our DFT code", "values": {"formation energy": -1.677}, "volume_above_measured_percent": -1.7, "vCPU_hours": 0.11, "longest_run": "Our DFT code, r²SCAN0 relaxation (3 atoms, 5×5×5 k-mesh, 4 steps): 13 s on 16 vCPUs (AMD EPYC)"}, {"method": "r²SCANh", "program": "our DFT code", "values": {"formation energy": -1.635}, "volume_above_measured_percent": -0.5, "vCPU_hours": 0.16, "longest_run": "Our DFT code, r²SCANh relaxation (3 atoms, 5×5×5 k-mesh, 4 steps): 18 s on 16 vCPUs (Intel Xeon)"}, {"method": "HSE06, corrected for spin–orbit coupling", "program": "our DFT code", "structure_from": "HSE06", "spin_orbit_shift_from": {"formation energy": "r²SCAN+SOC in our DFT code"}, "values": {"formation energy": -1.467}, "vCPU_hours": 0.04, "longest_run": "Our DFT code, HSE06+SOC single point (3 atoms, 5×5×5 k-mesh): 7 s on 16 vCPUs (AMD EPYC)"}], "the RPA": [{"method": "RPA", "program": "VASP 6.6.1", "structure_from": "r²SCAN", "uncertainty_of_the_calculation": {"formation energy": 0.03, "cohesive energy": 0.06}, "notes": ["The RPA's orbitals, r²SCAN's and not PBEsol's, were chosen here partly because they matched measured energies and volumes slightly better, in tests that may have included this crystal."], "values": {"formation energy": -1.51, "cohesive energy": 2.13}}], "quantum Monte Carlo and coupled clusters": [{"method": "AFQMC", "program": "Our DFT code; VASP 6.6.1", "structure_from": "r²SCAN", "uncertainty_of_the_calculation": {"cohesive energy": 0.1}, "notes": ["Our DFT code calculated the energy by auxiliary-field quantum Monte Carlo (AFQMC) for the structure that r²SCAN relaxed, in a supercell of 6 atoms at one k-point, with a basis made from PBEsol's orbitals. VASP carried it to the infinite crystal by the random-phase approximation (RPA) on Hartree–Fock orbitals."], "values": {"cohesive energy": 2.37}}]}, "without_a_value": [{"methods": ["AM05 in VASP"], "why": "It ran, and gave no value of this that we count. Its report says: Elemental F couldn't be calculated in AM05, so there is no formation energy."}, {"methods": ["diffusion Monte Carlo on cohesion, on r²SCAN in our DFT code"], "why": "Our set-up doesn't run it: This tool has no energy for a free atom of Hg."}]}